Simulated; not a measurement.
{"formula": "SmPu2O6", "space_group": "P-3m1", "property": "band gap", "method": {"name": "HSE06, without phonons or spin–orbit coupling", "program": "our DFT code"}, "notes": ["HSE06 exaggerates a metal's splitting of the spins, and can make a half-metal of one that really has no such gap, or no moments.", "The calculation keeps the crystal's symmetry, so it could miss a gap that needs orbitals or charges to order, or atoms to pair.", "The remaining notes are on the crystal's structure and ground state.", "Sm is calculated as trivalent, with its 4f electrons held in the core, so their moment and levels are left out. Its PAW file is pslibrary's, regenerated with an added f projector that was set by agreement with VASP.", "A partly filled 5f shell has several states in r²SCAN, and a calculation can end in one that is up to 0.1 eV per atom above the lowest, with another gap and another ranking of the magnetic orders.", "The ground state's values with spin–orbit coupling are our DFT code's without it, plus the changes that VASP finds in r²SCAN, since our DFT code can't add it with our PAW files that hold 4f electrons in the core.", "r²SCAN can give a metal moments that are too large, or that the real one lacks, and can choose the wrong order."], "caution": "Some of these results are doubtful; see the notes after them.", "structure": {"cell": {"a": 3.849, "c": 9.178}, "sites": [["Sm", "1a", 0, 0, 0], ["Pu", "2d", "1/3", "2/3", 0.334], ["O", "2c", 0, 0, 0.2685], ["O", "2d", "1/3", "2/3", 0.0997], ["O", "2d", "1/3", "2/3", 0.5814]], "relaxed_in": "r²SCAN", "starting_structure": "a calculated one from the Alexandria database"}, "values": {"band_gap_eV": 0.0, "gap_of_one_spin_eV": 4.85}, "ground_state": {"method": "r²SCAN", "program": "our DFT code", "energy_above_hull_meV_per_atom": 21, "band_gap_eV": 0.0, "band_gap_with_spin_orbit_eV": 0.0, "magnetic_order_without_4f_moments": "ferromagnetic", "kind_of_order_is_decided_in_this_method": false}, "notes_on_the_results": {"notes": ["It is a half-metal in HSE06: the minority spin has a gap of 4.85 eV, with the Fermi level about 1.6 eV above the gap's lower edge.", "HSE06's state is the lower of two that were found with the d or f orbitals filled differently, by 3 meV per atom.", "In r²SCAN it is a half-metal too.", "The remaining notes are on the crystal's structure and ground state.", "One compound that might be among its lowest competing phases, SmPu₉O₂₀ (structure by analogy, space group P-1, with 30 atoms in its primitive cell), went uncalculated, so the energy above the hull may be too low.", "The ground state's moments on plutonium are the spins alone, without the orbital moments that spin–orbit coupling brings. The real moments on plutonium, and their order, may be quite different, or they may vanish.", "The magnetic order is undecided, since the lowest states are too close to rank with confidence.", "A distortion to a lower symmetry strains the crystal by up to 0.6% and shifts atoms by up to 0.02 Å, which is averaged out in the structure that is given.", "r²SCAN puts the filled 5f levels of plutonium too high and the empty ones too low, which can close a gap, and then makes its magnetic order unreliable. Such salts are usually insulators, so the real crystal may well have a gap."], "on_the_method": {"known_error": "In our tests HSE06 and r²SCAN disagreed on which magnets are half-metals, as on Co₂MnSi and Co₂FeSi, and we have no test of one spin's gap against measurement."}}, "run_times": {"this_property": ["Our DFT code, HSE06 single point with band energies, 3 runs (9 atoms, 144 k-points, bands at 9 k-points, spin-polarised): 5.1 to 11 min each on 16 vCPUs (Intel Xeon), summing to 24 min.", "Our DFT code, PBEsol+U single point, 3 runs (9 atoms, 30 k-points, spin-polarised): 12 to 18 s each on 4 vCPUs (Intel Xeon), summing to 43 s.", "Our DFT code, PBEsol+U search for the lowest filling of the orbitals (9 atoms, 30 k-points, spin-polarised, light settings): 66 s on 4 vCPUs (Intel Xeon).", "Our DFT code, HSE06 single point with band energies, with its SCF unconverged, 2 runs (9 atoms, 144 k-points, bands at 9 k-points, spin-polarised): 92 s to 2.5 min each on 16 vCPUs (Intel Xeon).", "Together these used 7.7 vCPU-hours."]}}